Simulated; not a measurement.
{"material": "amorphous Sn₇₉In₂₁ oxide", "nominal_atomic_percent": {"In": 7.25, "O": 65.46, "Sn": 27.29}, "how_its_cells_were_made": "The learned potential PET-MAD-S 1.6 cooled 6 melts of about 100 atoms (starting temperature 3300 to 3800 K) at 75 to 230 K/ps, with its pressure corrected to DFT's, to 45% of their starting temperature, and then to 300 K in a few ps. VASP, in r²SCAN+rVV10 without spin, then relaxed each glass's atoms and volume at 0 K. Springs kept the hot anions from pairing. So fast a quench leaves more disorder than a real glass has, and the composition may really crystallise or unmix.", "cell": "Number 1 of 6. One cell's values scatter about the glass's.", "atoms_in_the_cell": {"In": 8, "O": 66, "Sn": 27}, "structure": {"method": "A learned potential's quench, last relaxed in r²SCAN+rVV10 by our DFT code.", "cubic_cell_side_angstrom": 10.96, "positions_angstrom": {"In": [[4.71, 7.69, 2.84], [2.12, 0.62, 10.35], [1.73, 9.43, 7.43], [1.32, 4.15, 3.99], [0.75, 6.62, 9.6], [6.51, 4.78, 6.92], [0.95, 3.5, 0.5], [1.17, 6.96, 2.02]], "O": [[2.16, 3.37, 2.18], [8.41, 4.81, 7.96], [5.36, 4.87, 10.25], [7.8, 2.92, 3.27], [10.15, 3.83, 4.33], [10.58, 2.55, 7.39], [5.01, 8.8, 6.67], [10.88, 9.4, 6.25], [6.35, 10.81, 8.8], [2.05, 5.49, 8.4], [5.62, 1.41, 3.01], [4.91, 1.32, 5.77], [9.34, 9.4, 1.71], [2.66, 2.82, 7.56], [9.93, 7.69, 8.96], [6.96, 6.93, 8.36], [1.71, 4.77, 5.96], [6.03, 3.8, 5.13], [6.16, 1.96, 10.79], [0.57, 1.98, 10.16], [2.09, 7.77, 6.18], [2.95, 10.74, 6.31], [3.46, 3.26, 4.39], [8.01, 2.34, 6.18], [3.44, 5.81, 2.66], [10.42, 2.32, 1.84], [0.83, 6.2, 3.87], [4.33, 6.29, 5.22], [6.75, 8.57, 3.17], [8.06, 8.8, 7.1], [1.05, 2.22, 5.16], [10.52, 6.42, 6.57], [7.58, 6.26, 5.84], [4.04, 9.38, 3.84], [9.78, 10.67, 10.43], [4.53, 5.02, 7.64], [3.52, 10.07, 10.04], [10.82, 4.56, 9.51], [0.04, 4.99, 1.53], [9.21, 8.27, 4.61], [8.69, 2.22, 9.35], [2.97, 3.75, 10.57], [6.1, 6.1, 3.23], [3.91, 1.5, 9.32], [2.93, 8.54, 1.6], [2.8, 0.76, 3.77], [5.53, 9.98, 0.97], [5.03, 3.71, 2.02], [8.98, 0.29, 7.51], [8.89, 6.01, 2.75], [2.11, 8.13, 9.04], [6.92, 10.81, 5.29], [2.44, 6.38, 0.17], [7.99, 0.64, 1.65], [9.57, 0.51, 4.52], [0.97, 8.77, 3.46], [1.04, 10.85, 1.35], [0.21, 7.73, 0.36], [1.03, 10.95, 8.61], [5.09, 8.0, 9.48], [3.54, 0.91, 1.03], [5.02, 6.97, 0.81], [8.29, 5.99, 10.62], [7.54, 8.53, 10.83], [8.28, 3.62, 0.77], [6.07, 2.96, 8.07]], "Sn": [[3.42, 8.17, 10.6], [3.06, 6.11, 6.7], [7.32, 9.68, 1.63], [3.95, 5.08, 0.8], [4.8, 10.28, 5.43], [4.24, 3.44, 8.96], [3.69, 2.12, 2.58], [6.3, 8.86, 8.1], [10.05, 0.41, 1.46], [7.77, 6.96, 3.98], [0.28, 7.69, 5.12], [9.55, 8.62, 10.71], [8.81, 6.84, 7.42], [8.97, 10.0, 5.75], [2.29, 10.07, 2.78], [6.64, 1.91, 4.72], [10.01, 2.19, 5.44], [10.32, 1.0, 8.88], [7.36, 1.47, 8.01], [9.38, 4.12, 2.46], [0.97, 3.99, 7.66], [2.87, 1.75, 5.81], [5.04, 0.35, 10.54], [8.81, 4.24, 9.84], [4.77, 4.81, 3.97], [6.86, 2.38, 1.58], [6.46, 6.66, 10.35]]}}, "density": {"method": "The volume that VASP's r²SCAN+rVV10 gave after the learned potential's quench.", "known_error": "It was 4% from the measured density (root mean square) in 45 oxide glasses and dense films.", "g_per_cm3": 6.53}, "thermal_conductivity": {"method": "Calculated by the harmonic theory of Allen and Feldman, in r²SCAN+rVV10 without spin, by our plane-wave PAW DFT code. That relaxed the cell's atoms again at its volume, to 0.003 eV/Å, and found its force constants by perturbation theory, at 500 eV and Γ. They were interpolated to 4×4×4 wavevectors, with the long-ranged forces of the Born charges. A mode's diffusivity sums its couplings to the others by the heat flux, and we gave that sum's delta function a Gaussian's standard deviation of 1 meV, which is four spacings of the lower half of the modes. The modes have Bose–Einstein statistics, and the structure is frozen at every temperature. Anharmonicity, the long free paths of sound waves, any electrons' heat and a film's interfaces are left out.", "known_error": "It usually reads low, and it failed its check on films. For about 55 bulk oxide glasses at room temperature, it gave a median 0.8 of the measured value, and 0.65 to 1.1 for eight in ten. About a quarter of those were measured as diffusivities, which we multiplied by our own heat capacities. For 19 oxide and nitride films the median was 0.8 too, but that range was 0.5 to 1.6, and it predicted the changes between one laboratory's films no better than assuming none. In–Zn and In–Ga–Zn oxides read 0.45 to 0.75, and no oxide of Hf or Zr could be checked. Other temperatures are nearly unchecked, and the cold values can be much lower still, as Si₃N₄'s was at 100 K.", "at_300_k_w_per_m_k": 0.768, "along_x_y_and_z_at_300_k_w_per_m_k": [0.819, 0.768, 0.719], "by_temperature_w_per_m_k": {"100 K": 0.428, "150 K": 0.563, "200 K": 0.657, "250 K": 0.722, "300 K": 0.768, "400 K": 0.826, "500 K": 0.857, "600 K": 0.876}}, "dielectric_response": {"method": "Perturbation theory in r²SCAN+rVV10 by our DFT code, on a shifted 2×2×2 mesh, with the ions' part from the harmonic modes at Γ. One soft mode can dominate that part in a cell.", "known_error": "These weren't themselves checked against measurements. In 356 oxide cells both constants were a median 2% above those of a method in VASP, whose static constant erred by about 25% against measured oxides. That one was 1.6 to 1.8 times too high for five of nine films with much La or Zr, and only 0.4 to 0.6 of the four highest measured constants, those of Nb₂O₅, SrTa₂O₆, LaLuO₃ and a bismuth borate.", "electronic_dielectric_constant": 4.31, "static_dielectric_constant": 15.0, "mean_born_charges_e": {"In": 3.43, "O": -2.08, "Sn": 4.06}}, "notes_on_the_results": {"remarks": ["2 of the 6 melts showed Bragg peaks at first, and ended amorphous only when cooled again, faster."]}, "run_times": ["r²SCAN+rVV10 relaxation, perturbation theory with a field and Allen–Feldman sums in our DFT code (101 atoms): 783 s on 16 vCPUs (AMD EPYC)."]}